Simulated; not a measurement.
{"formula": "Rb2ZnP2Se6", "space_group": "P-1", "property": "refractive index and optical absorption", "method": {"name": "r²SCAN+rVV10 by independent particles, moved to HSE06's gap, without excitons, local fields, phonons or spin–orbit coupling", "program": "dft", "known_error": "In our tests on 54 crystals with direct gaps over 1.2 eV, it missed the refractive index measured below the gap by 3% on average, while Abbe numbers were about a quarter too high, and absorption near the edge was often only half the measured."}, "notes": ["Local fields, which are strong in a molecule or a molecular ion, would lower the index most along its bonds, and can halve the birefringence.", "The onsets share the error of HSE06's gap. In our tests on 150 semiconductors to which it gave 1 to 4 eV, HSE06 missed the measured gap by 0.3 eV on average, and was up to about 1 eV too narrow in ionic ones.", "The remaining notes are on the crystal's structure and ground state.", "The gap in r²SCAN+rVV10 is typically 20 to 30% too narrow, by our tests."], "values": {"refractive_index_at_long_wavelengths": 2.31, "electronic_permittivity": 5.33, "refractive_index_at_589_nm": 2.46, "refractive_index_at_589_nm_by_polarisation": {"at 48° from a": 2.34, "at 26° from b": 2.45, "at 9° from c": 2.58}, "birefringence_at_long_wavelengths": 0.202, "birefringence_at_589_nm": 0.235, "abbe_number": 11, "onset_of_direct_absorption_at_1_per_μm_eV": 2.97, "onset_above_band_gap_eV": 0.14, "onset_of_direct_absorption_at_10_per_μm_eV": 3.47, "direct_absorption_at_589_nm_per_μm": 0, "efficiency_of_an_ideal_solar_cell_0.5_μm_thick_by_direct_absorption_percent": 5.0}, "structure": {"cell": {"a": 7.59, "b": 7.443, "c": 12.711, "alpha": 105.68, "beta": 96.37, "gamma": 111.12}, "sites": [["Rb", "2i", 0.0888, 0.2364, 0.4076], ["Rb", "2i", 0.2035, 0.401, 0.1043], ["Zn", "2i", 0.4478, 0.0215, 0.7501], ["P", "2i", 0.3449, 0.8793, 0.9704], ["P", "2i", 0.4138, 0.829, 0.4592], ["Se", "2i", 0.1247, 0.7453, 0.3662], ["Se", "2i", 0.2074, 0.0103, 0.8663], ["Se", "2i", 0.2389, 0.8974, 0.1267], ["Se", "2i", 0.3244, 0.5832, 0.8806], ["Se", "2i", 0.4194, 0.7101, 0.6007], ["Se", "2i", 0.4062, 0.2553, 0.6539]], "relaxed_in": "r²SCAN+rVV10", "starting_structure": "a calculated one from the Materials Cloud three-dimensional crystals database, as copied in the data set Massive Atomic Diversity"}, "ground_state": {"method": "r²SCAN+rVV10", "program": "dft", "energy_above_hull_meV_per_atom": 0, "magnetic_order": "none"}, "notes_on_the_results": {"notes": ["Every transition is moved up by 0.63 eV, which makes the least direct gap 2.83 eV, as in HSE06. That is also its band gap.", "The transition across r²SCAN+rVV10's least direct gap, at Γ, is weak: its Kane energy 2|p|²/m is 0.11 eV, as a mean over polarisations. The first transition at that point whose mean Kane energy is 1 eV or more lies 0.59 eV higher.", "Some polarisation reaches 1 per μm at 2.92 eV, and at 3.13 eV all of them do, a spread of 0.21 eV. The first polarisation lies at 11° from c and the last at 11° from a, 87° apart.", "Up to 10 eV, the mean ε₂, smoothed by 0.1 eV, has peaks of 6.8 at 4.7 eV and 7.2 at 7.9 eV.", "Sunlight (AM1.5G) offers 2.9 mA/cm² above the band gap of 2.83 eV, of which a film 500 nm thick on a mirror, with no reflection at its front, absorbs 2.1. With only the radiative loss of a perfect absorber with that gap, a film's efficiency would be 5.0%."]}, "run_times": {"this_property": ["HSE06 single point with band energies (22 atoms, 18 k-points, bands at 9 k-points): 37 s on 32 vCPUs (AMD EPYC).", "r²SCAN+rVV10 single point with independent-particle optics (22 atoms, 32 k-points, 8-point k-mesh for the optics, 247 bands, k·p interpolation between the k-points): 44 s on 16 vCPUs (AMD EPYC).", "r²SCAN+rVV10 single point with independent-particle optics (22 atoms, 32 k-points, 1 k-point for the optics, 41 empty bands): 34 s on 16 vCPUs (AMD EPYC).", "Together these used 41 vCPU-minutes."]}}